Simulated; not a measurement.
{"formula": "Rb2Cr2TiSe6", "space_group": "C2/m", "property": "refractive index and optical absorption", "method": {"name": "r²SCAN+rVV10 by independent particles, moved to HSE06's gap, without excitons, local fields, phonons or spin–orbit coupling", "program": "dft", "known_error": "We have no test on magnets, and in our tests on 54 other crystals with direct gaps over 1.2 eV, it missed the refractive index measured below the gap by 3% on average."}, "notes": ["In a magnet one shift for all transitions is crude, and those within an ion's own shell, which colour many such crystals, are missing.", "HSE06 can open a false gap in a magnetic chalcogenide, pnictide or intermetallic compound of V, Cr, Fe, Co or Ni that is really a metal, or make a real gap far too wide: in one of our tests three times the measured one.", "The onsets share the error of HSE06's gap. In our tests on 44 magnetic insulators of 3d metals, HSE06 missed the measured gap, mostly an edge of absorption, by 0.7 eV on average, and was usually too wide.", "The remaining notes are on the crystal's structure and ground state.", "Without a U, the gap in r²SCAN+rVV10 of a compound with moments on an open d shell can be several times too narrow.", "r²SCAN+rVV10 can choose the wrong magnetic order, or give one to a crystal that really has none."], "caution": "Some of these results are doubtful; see the notes after them.", "values": {"refractive_index_at_long_wavelengths": 2.87, "electronic_permittivity": 8.24, "refractive_index_at_589_nm": 2.81, "refractive_index_at_589_nm_by_polarisation": {"along a": 2.83, "along b": 2.88, "perpendicular to the ab plane": 2.78}, "birefringence_at_long_wavelengths": 0.599, "birefringence_at_589_nm": 0.1, "abbe_number": null, "onset_of_direct_absorption_at_1_per_μm_eV": 1.42, "onset_above_band_gap_eV": 0.18, "onset_of_direct_absorption_at_10_per_μm_eV": 1.56, "direct_absorption_at_589_nm_per_μm": 11, "efficiency_of_an_ideal_solar_cell_0.5_μm_thick_by_direct_absorption_percent": 27.9}, "structure": {"cell": {"a": 6.401, "b": 11.102, "c": 8.275, "beta": 104.8}, "sites": [["Rb", "4g", 0, 0.1656, 0], ["Cr", "4h", 0, 0.3325, 0.5], ["Ti", "2c", 0, 0, 0.5], ["Se", "4i", 0.2802, 0, 0.3234], ["Se", "8j", 0.2275, 0.1663, 0.6764]], "relaxed_in": "r²SCAN+rVV10", "starting_structure": "a calculated one from the Alexandria database"}, "ground_state": {"method": "r²SCAN+rVV10", "program": "dft", "energy_above_hull_meV_per_atom": 14, "magnetic_order": "ferromagnetic", "kind_of_order_is_decided_in_this_method": false}, "notes_on_the_results": {"notes": ["Every transition is moved up by 0.61 eV, which makes the least direct gap 1.38 eV, as in HSE06. The band gap in HSE06 is 1.24 eV, and without a phonon or the flip of a spin nothing is absorbed between the two.", "The transition across r²SCAN+rVV10's least direct gap, at Γ, is weak: its Kane energy 2|p|²/m is 0.38 eV, as a mean over polarisations. That is summed over the 2 transitions within about 0.03 eV of the lowest. The first transition at that point whose mean Kane energy is 1 eV or more lies 0.17 eV higher.", "Some polarisation reaches 1 per μm at 1.40 eV, and at 2.14 eV all of them do, a spread of 0.75 eV. The first polarisation lies along a and the last perpendicular to the ab plane, 88° apart.", "Up to 8 eV, the mean ε₂, smoothed by 0.1 eV, has peaks of 6.1 at 1.8 eV, 7.9 at 3.7 eV and 7.7 at 4.6 eV.", "Light of 589 nm lies above the direct gap, so the index there is the real part of a complex one, which we haven't tested and which can change fast with the wavelength. The mean index rises by 0.1453 from 656 to 486 nm, for an Abbe number of 12.5, which doesn't count, since the crystal absorbs at or near those wavelengths.", "Sunlight (AM1.5G) offers 38.2 mA/cm² above the band gap of 1.24 eV, of which a film 500 nm thick on a mirror, with no reflection at its front, absorbs 32.4 by direct transitions. With only the radiative loss of a perfect absorber with that gap, a film's efficiency would be 27.9%.", "The remaining notes are on the crystal's structure and ground state.", "The magnetic order is undecided, since the lowest states are too close to rank with confidence."]}, "run_times": {"this_property": ["HSE06 single point with band energies (11 atoms, 30 k-points, bands at 5 k-points, spin-polarised): 56 s on 16 vCPUs (Intel Xeon).", "r²SCAN+rVV10 single point with independent-particle optics (11 atoms, 144 k-points, 36-point k-mesh for the optics, 147 bands, k·p interpolation between the k-points, spin-polarised): 75 s on 16 vCPUs (Intel Xeon).", "r²SCAN+rVV10 single point with independent-particle optics (11 atoms, 144 k-points, 1 k-point for the optics, 33 empty bands, spin-polarised): 67 s on 16 vCPUs (Intel Xeon).", "Together these used 53 vCPU-minutes."]}}